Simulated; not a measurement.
{"formula": "CdZn2Te3", "space_group": "Cc", "property": "point defect", "of": {"defect": "interstitial H"}, "method": {"name": "r²SCAN+rVV10 supercell at one k-point, searched from several starting structures in PBEsol, corrected for its size, and set against HSE06's band edges", "program": "VASP 6.6.1, with our DFT code for the band edges and the permittivity, and pydefect 0.10.1 for the correction", "known_error": "Hydrogen's levels were 0.07 eV from measured ones on average in eight semiconductors; formation energies were 0.5 eV off for Schottky and Frenkel pairs, nearly all in halides, and a like calculation of neutral oxygen vacancies was 0.8 eV off."}, "notes": ["Charges from +1 to −1 were calculated, in a supercell of 48 atoms whose images lie 11.6 Å apart. There, at one mean-value k-point, away from Γ, VASP relaxed ten defect structures with PBEsol, and then, with r²SCAN+rVV10, the best at each charge that the defect held. A relaxation stops, often at its first step in the second functional, once it is predicted to gain under 4 meV more in the first or 8 meV in the second, and that gain is counted. One that runs out of steps may have up to 50 meV left. The size correction (after Kumagai and Oba) uses a static permittivity of 10.4 to 10.5 by axis.", "H₂ is taken as no richer than at 1000 K and 1 bar, and all else is at 0 K.", "Only its likeliest places were calculated, so a lower one may have been missed. Only the nearest neighbours are listed, so longer bonds may be left out.", "The remaining notes are on the crystal's structure and ground state.", "The gap in r²SCAN+rVV10 is typically 20 to 30% too narrow, by our tests.", "With spin–orbit coupling a gap in r²SCAN+rVV10 is usually too narrow, so it needn't be nearer the real one than the gap without."], "structure": {"cell": {"a": 7.614, "b": 13.23, "c": 7.596, "beta": 109.18}, "sites": [["Cd", "4a", 0, 0.086, 0], ["Zn", "4a", 0.0006, 0.4169, 0.0019], ["Zn", "4a", 0.0008, 0.2542, 0.5026], ["Te", "4a", 0.1092, 0.4183, 0.3699], ["Te", "4a", 0.133, 0.2598, 0.8716], ["Te", "4a", 0.1357, 0.0927, 0.3904]], "relaxed_in": "r²SCAN+rVV10", "starting_structure": "a calculated one from the Alexandria database"}, "values": {"host_band_gap_eV": 2.01, "stable_charges": [1, -1], "transition_levels": [{"charges": "+1/-1", "above_valence_band_eV": 1.03, "below_conduction_band_eV": 0.99}], "formation_energy_with_fermi_level_at_valence_band_top_eV": {"+1": 1.22, "-1": 3.28}, "formation_energy_with_fermi_level_in_mid_gap_eV": 2.23, "growth_for_these_energies": {"favours_the_defect": "most", "chemical_potentials_from_elements_at_0_K_eV": {"H": -0.71}, "in_equilibrium_with": ["H₂ gas at 1000 K and 1 bar"]}}, "ground_state": {"method": "r²SCAN+rVV10", "program": "our DFT code", "energy_above_hull_meV_per_atom": 5, "magnetic_order": "none"}, "notes_on_the_results": {"notes": ["Aligned by the mean electrostatic potential, HSE06's valence-band top lies 0.25 eV below r²SCAN+rVV10's, and its conduction-band bottom 0.21 eV above r²SCAN+rVV10's, whose gap is 1.56 eV with the supercell's settings. These values leave out spin–orbit coupling, which narrows the ground state's gap by 0.27 eV. Unless it is said below, a deep level stays put while those edges move, so its depth changes by that edge's shift.", "The level (+1/−1) takes more than one electron at once (negative U), and there the charge 0 lies 0.40 eV higher with its electron self-trapped (and its self-interaction taken out).", "At a charge of +1, it has 1 Te at 1.71 Å and 1 Zn at 1.96 Å. At a charge of −1, it has 1 Zn at 1.58 Å, and one Zn atom has moved 1.2 Å towards it.", "The following capture's numbers are only for information, and aren't settled, since one of its two states is never stable. At a charge of 0 the defect can capture a hole from the valence-band top, which frees 1.43 eV. The atoms then move, by 4.9 amu^½ Å in mass-weighted distance, and give 0.63 eV to phonons, so the emission peaks at 0.80 eV. Of that relaxation, 0.05 eV is the correction for the cell's size, mostly for the ions' polarisation beyond it. The motion and its forces are only those within the cell. By the forces that set off that motion, the phonons' mean energy is 127 meV, and so the Huang–Rhys factor is 4.9. That makes the band 0.66 eV wide at half its height in the cold, and 0.67 eV at 300 K. The two states' parabolas cross 0.26 eV up, which is the classical barrier to capture without light. Any error in HSE06's gap passes into these energies. This capture is at the level (+1/0), 1.43 eV above the valence-band top and 0.59 eV below the conduction-band bottom. That isn't among the levels above, since the state at a charge of 0 misses being stable by 0.40 eV where it comes nearest. In that state the electron traps itself. 38% of its orbital is on one Te, with 18% on one Zn and 12% on one H nearby. The Te's bond to H, of 1.71 Å, lengthens by 0.29 Å, its 2 bonds to Zn, of 2.70 Å, shorten by 0.08 Å, and its bond to Cd, of 2.88 Å, shortens by 0.08 Å. The Te moves 0.25 Å relative to those neighbours.", "With the Fermi level at the valence-band top, the formation energy is 2.65 eV at a charge of 0. By these runs that charge is never stable."]}, "run_times": {"this_property": ["Our DFT code, r²SCAN single point, 2 runs (12 atoms): 14 s (3×3×3 k-mesh) and 1.9 min (5×5×5 k-mesh) on 4 vCPUs.", "Our DFT code, r²SCAN single point with band energies (12 atoms, 3×3×3 k-mesh, bands at 72 k-points): 14 s on 16 vCPUs (AMD EPYC).", "Our DFT code, r²SCAN single point with band energies (12 atoms, 3×3×3 k-mesh, bands at 5 k-points): 17 s on 4 vCPUs (Intel Xeon Platinum 8488C).", "Our DFT code, HSE06 single point (12 atoms, 3×3×3 k-mesh): 80 s on 16 vCPUs (Intel Xeon).", "Our DFT code, r²SCAN single point with band energies (12 atoms, 4×4×4 k-mesh, bands at 4 k-points): 27 s on 4 vCPUs (Intel Xeon Platinum 8488C).", "Our DFT code, r²SCAN DFPT Γ-point phonons, permittivity and Born charges with their ground state (12 atoms, 36 k-points, 135-point k-mesh for the density and further k-points of its own for the field's response): 2.5 min on 16 vCPUs (AMD EPYC).", "pydefect, finite-size charge corrections, 16 runs: 2 to 3 s each on 4 vCPUs (AMD EPYC), summing to 33 s.", "Its runs, timed or not, include those on the perfect crystal, and any on an element, but not those behind its hull of competing phases."]}}